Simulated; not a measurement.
{"film": "TiSi2", "face": "C49-TiSi₂(021)", "precursor": "Ti(CH3CH(CH3)O)4", "co_reactants": ["SiH4"], "about": "A calculated cycle of thermal atomic layer deposition (ALD), in growth on one face of the film itself, so it says nothing of nucleation on another material. Its values are calculated, and use a measurement only where they say so. The precursor and the process may never have been tried, and volatility wasn't calculated. * marks an adsorbed species, (g) a gas and (s) a solid. Formulas show which atoms are joined, and no multiple bonds.", "caveat": "In rev-vdW-DF2's tests of this slab with Cl, CO and an adatom, a finer k-mesh than the energies' moved an energy of adsorption by up to 0.010 eV (0.7%), a wider cell (where the site was the same) by 0.01 eV (0.8%), and more held layers by 0.04 eV (3.3%), where the percentages are of those energies' mean size. By rev-vdW-DF2's static energies this ending would take up more Si even at the film's Si-poor limit, so a lone fragment here binds to a face that would probably be partly covered. The solid TiSi2 of a cycle's reactions is the usual form, against which this one's static energy is -0.015 eV an atom in rev-vdW-DF2. The film is taken to be this form of the crystal, though it may grow in another, or be amorphous.", "series": ["Thermal ALD on C49-TiSi₂(021) with SiH4, in which the metal's precursor changes", "Thermal ALD on C49-TiSi₂(021) from Ti(CH3CH(CH3)O)4, in which the co-reactant changes", "Thermal ALD from Ti(CH3CH(CH3)O)4 and SiH4, in which the film or its face changes"], "conditions": "Ti(CH3CH(CH3)O)4 at 10 Pa for 2 s, then SiH4 at 100 Pa for 10 s, each followed by 5 s in vacuum.", "method": {"slab": "The slab was cut from the crystal at rev-vdW-DF2's lattice (a = 3.537, b = 13.585, c = 3.572 Å), and is 8.6 Å thick, with its lowest 56% of atoms held and Si outermost. In rev-vdW-DF2 it had the lowest surface energy, by only 0.1%, of 34 endings of 9 low-index faces that aren't polar, each in its smallest cell, at chemical potentials midway between those of the film's equilibria with its two neighbouring solids.", "dft": "Plane-wave PAW DFT in our DFT code. Each adsorbed fragment and each step was calculated alone on a slab about 11 to 14 Å wide. Learned potentials proposed poses and paths, and rev-vdW-DF2 gave the structures and the adsorbates' harmonic vibrations. r²SCAN+rVV10, optB88-vdW and RPBE are single points on those. optB88-vdW is close kin to rev-vdW-DF2, so their agreement shows little. RPBE has no dispersion, and can leave a molecule unbound on those structures, which acts as a false barrier to its landing, so its kinetics means little for bulky precursors.", "network": "The steps were listed by rule: the loss of each ligand, the scissions of small fragments, chosen transfers of H and of ligands, and the ways to volatile products. A step outside that list may be faster. A metal complex or silane that any of our cycles doses is taken only in the pose in which it lands, even where a step makes it on the face. Some have a form that is lower by 0.2 to about 2 eV, so such a step can be far too slow. A larger ligand breaks down only by the one or two routes that a rough search with the learned potential PET-MAD found easiest, and takes H in one order. That choice matters: for one Ru precursor, adding other cycles' carbon fragments cut the growth 7 to 600 times, and the precursor's own deposition thousands of times.", "rates": "Harmonic transition-state theory, on the adsorbates' own modes less a saddle's lowest, with those under 50 cm⁻¹ raised to that, and ideal gases with their full entropy. There's no tunnelling, and equivalent paths count once. Diffusion and a molecule's landing in its adsorbed state are assumed to have no barrier. An atom joins or leaves a solid, with no barrier, as a bare adatom. On a flat face a lone one usually lies well above the solid, so the last ligand may leave more easily at a real step or island. A metal atom can also do so with one of the face's O, as at a kink, and in a further run with one halogen. Either can give etching, which may or may not be real. Where DFT's layers of a compound film's own elements, or of Al or Zn, gather into islands, atoms also pass straight between those and the solids, which can speed etching as well as growth, though a step's values are a lone adatom's. Other atoms first have to leave theirs.", "simulation": "Our own mean-field rate equations, with 15 sites a nm² and nothing fitted to measurements, ran from the clean face for up to 100 cycles. Residues can go on building up for thousands, so even a growth that isn't marked as still changing may later fall, or stop. By-products never return, one with a metal, Si or B but no C or H leaves no faster than its vapour pressure in that functional allows (where it isn't also a reactant, and the calculated solids and 100 Pa of O2 can make it up; RPBE's is often many powers of ten above the others', and can give false etching), and the face keeps its structure. In a cycle, residues stay on top and block the face, and a solid that their chemical potentials favour is only noted. The precursor was also run by itself, on the steps that all its cycles on this face share, and once more with its metal's carbides, nitrides, oxides and phosphides free to grow and one atomic layer of the film within reach. Any carbon of its own can also become graphite, with no barrier, in a third such run, and in no other. In those three its own O, and its N except on a nitride, are crowded as its other fragments are. No other solid has a surface of its own, so the model can miss the growth of an oxide that ends a real window. The cycles ended sooner only where they repeated exactly, or were very slow to integrate. Any others are marked as still changing if their deposit varied by over 5% plus 0.005 atoms a nm² in the last 30, unless they swing. A swing's mean can depend on the time steps. The metal and each calculated compound of the film's two elements can grow, with no barrier to nucleation or to mixing, though a bare metal atom reaches a compound only through its pure solid, and one atomic layer of the earlier film can react in each cycle, or in the whole of a reactant's run by itself. Many windows rest on that depth. Si or B that nothing takes up stays adsorbed, so its dose limits itself by assumption. Bare foreign adatoms that are under 1e-20 a site name no solid, unless the face also holds islands of them, or bare carbon chains.", "crowding": "A fragment's binding weakens as in DFT's layers of it, or of one with the same two or more atoms other than H, and steeply beyond the densest, which a small cell can make too sharp for a large ligand. Any other, and NH3, is raised by the layer's spreading pressure times its van der Waals footprint, and if it's volatile by at most its binding. Any attraction in DFT's layers is left out, unless single atoms gather into islands. A gas with a calculated vapour pressure counts as volatile above 1e-4 Pa, a sharp switch that can itself start or stop the growth. Only this cycle's own layers lend their curves, so another cycle on this face may crowd the same fragment differently. A molecule that may lie on top of the layer takes almost no room, so one that evaporates slowly can pile up past a layer. A metal complex's saddle is raised as its reactants are, and any other by the mean of its two sides. There are no hydrogen bonds between unlike species, so NH3 and H2O are hindered too much. In 5678 of our rev-vdW-DF2 calculations of a fragment or a saddle in a layer of another, made after this rule was chosen, the mean rise was 0.52 eV, and 0.80 eV by this rule, whose mean error was 0.50 eV (77% of the rises' mean size). 40% of those layers were of O, CO, Cl or F, and 75% on pure metals. A full layer can jam, since a step's products need their whole size in it, which can give a false lack of growth. Growth can be very sensitive to those sizes: making one residue 7% smaller cut one cycle's a hundredfold, and giving fragments that differ only in H their own sizes, in place of one, moved some onsets by over 200 K, in several functionals alike. The model also assumes that H crowds only H, that bare metal atoms crowd only each other, that a co-reactant's own O, N, halogen, Si, B, Al or Zn species crowd only each other (but for O beside a halide or oxide precursor), and that all the rest crowd each other. In DFT's layers those groups do crowd each other. The assumption stands in for a real layer's defects and for reactions on top of it, so the groups' amounts can add up to more than a real face holds. One further run has a single group. Where a layer was calculated in two cells, and its lone fragment binds more strongly in the wider one than in the narrower, that gain is left out, as is any smaller repulsion."}, "checks_against_measurements": ["This model missed our pass mark against published processes (70% of each outcome right, and temperatures within 50 K, better than guessing their median and 75% in order). So did an earlier version, whose cases guided its changes. It ran at its own doses, on flat faces, and is fitted to no case, but wasn't built blind to any. Growth counted, self-limited or not, at any temperature that the paper tried, unless one foreign solid stayed favoured. The figures are rev-vdW-DF2's. Its new cases are too few for a pass. Of 6 processes that grew the metal, it grew it in 3, but all of those are just old cases with one more dose. In 6 that grew an oxide or a nitride, it grew no metal, but nothing else either. For 7 precursors, its temperatures of decomposition were a mean 219 K from the published ones (42% of the absolute temperature; +162 K with its sign), or 120 K (23%; +40 K) if their carbon can become graphite, against 85 K for guessing their median. Many of the published ones are only upper bounds, and one is disputed. On the old cases, which are no test of the changes, it grew the metal in 19 of the 24 that did (RPBE in 4, and rev-vdW-DF2 in 2 if every adsorbate crowds every other), and wrongly in 3 of the 11 that didn't. It was off by 78 K (16%; +58 K) in 18 lowest reported temperatures of growth, against 47 K for guessing, and by 267 K (50%; +255 K) in 8 of decomposition, or 126 K (24%; +37 K) with graphite, against 86 K. Temperatures outside 50 to 650 °C count as those ends, and without graphite 9 of the 15 precursors didn't decompose below 650 °C. Most of the processes that grew the metal burn the ligands of Ru, Rh or Ir, and none confirms the model's growth from a chloride, or of a silicide or an aluminide.", "The model also missed our pass mark on published processes for Co, Cu, Ni, Pt, W and four nitrides, with no silicide or aluminide among them. They were listed beforehand, but the model was then changed after runs on closely related cycles, and a few weren't calculated. In rev-vdW-DF2 it grew the metal in 13 of 15 that did (7 if every adsorbate crowds every other, and 4 in RPBE), though two of those were only a Cu precursor's own decomposition. The count stayed at 13 until more of nitrogen's steps were added, which made it 14, but that came after these results had been seen, so the gain is no test. It grew the metal in just 2 of 12 more that had been set aside as poorer tests. It grew a conducting nitride in 2 of 10 that did, and only from 450 °C. Of 28 that gave an oxide, another nitride or nothing, it wrongly grew the conductor in 11 (4 with that crowding), and nothing in 14. With O₂ or O₃ as the only co-reactant, all 12 processes of Co, Cu, Ni and W really gave oxides, but it gave the metal in 7. It was off by a mean 122 K (23% of the absolute temperature; +89 K with its sign) in 11 lowest reported temperatures of growth, most of all on the nitrides, against 79 K for guessing their median. In 11 temperatures of decomposition, many only bounds and none on Cu or Ni, it was off by 264 K (51%; +264 K), or 135 K (26%; +84 K) with graphite, against 66 K. Those figures count as 650 °C the 2 that didn't grow below that, and the 7 that didn't decompose (1 with graphite).", "Against the tabulated enthalpies of 26 whole reactions of 12 precursors (halides, carbonyls and RuO₄), for each molecule of precursor, the mean absolute error was 1.57 eV (47% of the mean size) in rev-vdW-DF2, 1.59 (47%) in r²SCAN+rVV10, 1.94 (57%) in optB88-vdW and 1.76 (52%) in RPBE. Every one was too far uphill in every method, so the methods' spread doesn't show this error. VASP repeated three of them in all but RPBE, and was a further 0.05 to 0.36 eV uphill (2% to 13% of the error). In rev-vdW-DF2, 93 differences between them of over 0.3 eV (5.1 on average) were 15% off, and 95% had the right sign. So rev-vdW-DF2 missed our pass mark (0.5 eV and 15%). For 3 that burn two precursors' ligands, the mean absolute error was 5.53 eV (8.9% of the mean size) in rev-vdW-DF2, 4.46 (7.1%) in r²SCAN+rVV10, 5.67 (9.1%) in optB88-vdW and 4.88 (7.8%) in RPBE. So rev-vdW-DF2 missed our pass mark (the same).", "Against 15 barriers of small molecules on Ru, Rh, Ir and NiAl, derived from measurements (three are those of functionals that match molecular beams, one of them RPBE), the mean absolute error was 0.41 eV (46% of the mean size) in rev-vdW-DF2, 0.50 (55%) in r²SCAN+rVV10, 0.35 (39%) in optB88-vdW and 0.16 (18%) in RPBE. On average rev-vdW-DF2 put the 7 from the gas 0.56 eV (77%) too low, the 5 splittings on the surface 0.29 eV (31%) too low and the 3 recombinations 0.28 eV (22%) too high. In rev-vdW-DF2, 29 differences between them of over 0.2 eV (0.87 on average) were 58% off, and 86% had the right sign. So rev-vdW-DF2 missed our pass mark (0.2 eV and 25%, with differences under 50% off and 85% right in sign). RPBE met it. Trends between faces are barely tested. No measured case had a halogen, a precursor or a large ligand, or was on Mo or a silicide.", "Against 9 binding energies of H, O and small molecules on Ru, Rh and Ir, derived from measurements, the mean absolute error was 0.33 eV (29% of the mean size) in rev-vdW-DF2, 0.49 (43%) in r²SCAN+rVV10, 0.33 (29%) in optB88-vdW and 0.29 (25%) in RPBE. In rev-vdW-DF2, all of them were too strong. RPBE's error is mostly that of NH₃ and two alkanes, which it binds too weakly or not at all. In rev-vdW-DF2, 7 differences between them of over 0.2 eV (0.61 on average) were 25% off, and 100% had the right sign. So rev-vdW-DF2 missed our pass mark (0.2 eV and 25%, with differences under 50% off and 85% right in sign). Trends between faces are barely tested. No measured case had a halogen, a precursor or a large ligand, or was on Mo or a compound."], "this_network": {"fragments": 58, "steps": {"with a saddle": 83, "with an estimated top": 2, "dropped, since a fragment of theirs falls apart by itself": 1}, "layers": 15}, "how_steps_are_given": "Each functional's list is the reaction energy and the barrier (electronic, in eV), and log10 of the rate constant per second at 200, 300 and 400 °C. All are for the bare face, and count from reactants that lie apart, so crowding changes them. A rate is the constant times each reactant's coverage, and a landing's is for one site at its dose's pressure. The bonds and the prefactor are rev-vdW-DF2's, and the prefactor goes with the electronic barrier at 300 °C. The lists of fastest steps rank only scissions, chosen transfers and desorption, and not additions or most other reverse steps, which may be faster.", "cycle": {"simulation": "rev-vdW-DF2's at 400 °C", "outcome": "no growth of TiSi2, with solid SiC favoured; the precursor by itself deposits more if its residues can form TiC", "route": "A closed route for one unit of film, which doesn't run at any useful rate. It's pieced together from the commonest steps in any of that simulation's cycles, with a preference for taking up a co-reactant and for ordinary by-products.", "net": {"reaction": "Ti(CH3CH(CH3)O)4(g) + 2 SiH4(g) → TiSi2(s) + 4 CH3C(CH3)O(g) + 6 H2(g)", "electronic energy, and free energy at 200, 300 and 400 °C with each gas at 1 bar, in eV": {"rev-vdW-DF2": [5.15, -0.34, -1.31, -2.3], "r²SCAN+rVV10": [5.82, 0.33, -0.65, -1.63], "optB88-vdW": [5.75, 0.27, -0.71, -1.69], "RPBE": [4.39, -1.1, -2.07, -3.05]}, "agreement": "The functionals agree on the sign at 300 °C, where they differ by up to 1.42 eV, or 120% of its mean size.", "by_other_methods": {"about": "Enthalpy at 298 K, partly from measurement. The gases and the solid's free atoms are in each method, in Gaussians, with rev-vdW-DF2's vibrations. The atoms condense by their elements' measured enthalpies of sublimation (CRC Handbook, 2000), and a compound forms from its elements in rev-vdW-DF2. It has no spin–orbit coupling, whose lowering of a heavy atom would put deposition further downhill. No rate or simulation uses it. Against the tabulated enthalpies of 12 reductions of gaseous halides and oxides by H₂, the mean absolute error was 0.46 eV (20% of the mean size) in ωB97M-V, 0.55 (23%) in ωB97M(2) and 0.35 (15%) in CCSD(T). So ωB97M-V missed our pass mark (0.5 eV and 15%). On the 26 reactions by which the slabs' methods were checked, the mean absolute error was 0.72 eV (21% of the mean size) in ωB97M-V, 0.85 (25%) in ωB97M(2) and 0.32 (9.4%) in CCSD(T). On the 3 that burn ligands, the mean absolute error was 1.68 eV (2.7% of the mean size) in ωB97M-V, 1.68 (2.7%) in ωB97M(2) and 0.32 (2.1%) in CCSD(T) (on the 1 that gave a value). No scored case had Rh or Ir.", "enthalpy_at_25_°C_eV": {"ωB97M-V": 4.02, "ωB97M(2)": 4.38}}}, "doses": [{"dose": "Ti(CH3CH(CH3)O)4", "sum": "Ti(CH3CH(CH3)O)4(g) + 2 Si* → TiSi2(s) + 4 CH3C(CH3)O(g) + 2 H2(g)", "steps": [{"step": "Ti(CH3CH(CH3)O)4(g) → Ti(CH3CH(CH3)O)4*", "rev-vdW-DF2": [-1.84, 0.0, 3.7, 3.6, 3.6], "r²SCAN+rVV10": [-2.12, 0.0, 3.7, 3.6, 3.6], "optB88-vdW": [-2.02, 0.0, 3.7, 3.6, 3.6], "RPBE": [0.65, 0.65, -12.5, -11.0, -10.0]}, {"step": "Ti(CH3CH(CH3)O)4* → Ti(CH3CH(CH3)O)3* + CH3CH(CH3)O*", "rev-vdW-DF2": [-0.75, 0.31, 9.8, 10.4, 10.8], "r²SCAN+rVV10": [-0.82, 0.37, 9.2, 9.9, 10.4], "optB88-vdW": [-0.66, 0.31, 9.8, 10.3, 10.7], "RPBE": [-0.7, 0.23, 10.7, 11.1, 11.4], "bonds_at_the_saddle": "Ti–O 2.93 Å", "log10_prefactor": 13.1}, {"step": "Ti(CH3CH(CH3)O)3* → Ti(CH3CH(CH3)O)2* + CH3CH(CH3)O*", "rev-vdW-DF2": [-0.58, 0.46, 7.7, 8.5, 9.2], "r²SCAN+rVV10": [-0.56, 0.49, 7.3, 8.2, 8.9], "optB88-vdW": [-0.6, 0.43, 7.9, 8.8, 9.3], "RPBE": [-0.32, 0.29, 9.5, 10.0, 10.4], "bonds_at_the_saddle": "Ti–O 2.94 Å", "log10_prefactor": 12.5}, {"step": "Ti(CH3CH(CH3)O)2* → Ti(CH3CH(CH3)O)* + CH3CH(CH3)O*", "rev-vdW-DF2": [-0.22, 0.53, 7.8, 8.8, 9.5], "r²SCAN+rVV10": [-0.31, 0.4, 9.1, 9.9, 10.4], "optB88-vdW": [-0.13, 0.59, 7.1, 8.2, 9.0], "RPBE": [-0.48, 0.0, 13.0, 13.1, 13.1], "bonds_at_the_saddle": "Ti–O 2.75 Å", "log10_prefactor": 13.4}, {"step": "Ti(CH3CH(CH3)O)* → Ti(CH3C(CH3)O)* + H*", "rev-vdW-DF2": [0.27, 0.94, 4.4, 5.9, 6.9], "r²SCAN+rVV10": [0.22, 0.97, 4.1, 5.6, 6.7], "optB88-vdW": [0.31, 0.99, 3.8, 5.4, 6.5], "RPBE": [0.6, 1.23, 1.3, 3.3, 4.7], "bonds_at_the_saddle": "C–H 2.03 Å", "log10_prefactor": 14.1}, {"step": "Ti(CH3C(CH3)O)* → Ti* + CH3C(CH3)O*", "rev-vdW-DF2": [0.7, 1.3, -1.5, 0.9, 2.6], "r²SCAN+rVV10": [0.75, 1.32, -1.8, 0.7, 2.4], "optB88-vdW": [0.69, 1.31, -1.6, 0.8, 2.5], "RPBE": [0.95, 1.3, -1.5, 0.9, 2.6], "bonds_at_the_saddle": "Ti–O 3.27 Å", "log10_prefactor": 12.3}, {"step": "CH3CH(CH3)O* → CH3C(CH3)O* + H*", "times": "3", "rev-vdW-DF2": [0.51, 1.58, -2.1, 0.6, 2.5], "r²SCAN+rVV10": [0.58, 1.72, -3.6, -0.6, 1.5], "optB88-vdW": [0.53, 1.61, -2.4, 0.3, 2.3], "RPBE": [0.68, 1.56, -1.9, 0.7, 2.6], "bonds_at_the_saddle": "C–H 1.60 Å", "log10_prefactor": 14.5}, {"step": "CH3C(CH3)O* → CH3C(CH3)O(g)", "times": "4", "rev-vdW-DF2": [1.5, 1.5, 3.4, 6.1, 7.9], "r²SCAN+rVV10": [1.57, 1.57, 2.7, 5.5, 7.4], "optB88-vdW": [1.57, 1.57, 2.7, 5.5, 7.4], "RPBE": [0.41, 0.41, 13.0, 13.1, 13.1], "log10_prefactor": 19.3}, {"step": "2 H* → H2*", "times": "2", "note": "Its top is the highest of several saddles.", "rev-vdW-DF2": [0.77, 0.95, 3.6, 5.5, 6.8], "r²SCAN+rVV10": [0.99, 1.16, 1.5, 3.7, 5.3], "optB88-vdW": [0.72, 0.92, 4.0, 5.9, 7.1], "RPBE": [0.57, 0.84, 4.9, 6.5, 7.7], "bonds_at_the_saddle": "H–H 0.77 Å", "log10_prefactor": 13.9}, {"step": "H2* → H2(g)", "times": "2", "rev-vdW-DF2": [0.05, 0.05, 11.1, 11.0, 11.0], "r²SCAN+rVV10": [0.04, 0.04, 11.2, 11.1, 11.0], "optB88-vdW": [0.06, 0.06, 11.0, 10.9, 10.9], "RPBE": [-0.01, 0.0, 11.7, 11.5, 11.4], "log10_prefactor": 11.5}, {"step": "Ti* → Ti(s)", "reaction_energy_eV": {"rev-vdW-DF2": 0.47, "r²SCAN+rVV10": 0.6, "optB88-vdW": 0.43, "RPBE": 0.49}}, {"step": "1/2 Ti(s) + Si* → 1/2 TiSi2(s)", "times": "2", "reaction_energy_eV": {"rev-vdW-DF2": -0.81, "r²SCAN+rVV10": -0.82, "optB88-vdW": -0.71, "RPBE": -0.78}}]}, {"dose": "SiH4", "sum": "2 SiH4(g) → 4 H2(g) + 2 Si*", "steps": [{"step": "SiH4(g) → SiH4*", "times": "2", "rev-vdW-DF2": [-0.22, 0.0, 5.0, 4.8, 4.7], "r²SCAN+rVV10": [-0.21, 0.0, 4.9, 4.8, 4.7], "optB88-vdW": [-0.21, 0.0, 4.9, 4.7, 4.6], "RPBE": [0.32, 0.32, -0.7, 0.1, 0.7]}, {"step": "SiH4* → SiH3* + H*", "times": "2", "rev-vdW-DF2": [-1.15, 0.08, 12.1, 12.1, 12.1], "r²SCAN+rVV10": [-1.35, 0.06, 12.3, 12.3, 12.3], "optB88-vdW": [-1.08, 0.15, 11.4, 11.5, 11.6], "RPBE": [-1.04, 0.13, 11.5, 11.7, 11.8], "bonds_at_the_saddle": "Si–H 1.80 Å", "log10_prefactor": 12.8}, {"step": "SiH3* → SiH2* + H*", "times": "2", "rev-vdW-DF2": [-0.03, 0.55, 7.9, 8.8, 9.4], "r²SCAN+rVV10": [-0.17, 0.63, 7.0, 8.1, 8.9], "optB88-vdW": [0.05, 0.58, 7.6, 8.6, 9.2], "RPBE": [0.04, 0.59, 7.4, 8.4, 9.1], "bonds_at_the_saddle": "Si–H 2.31 Å", "log10_prefactor": 13.6}, {"step": "SiH2* → SiH* + H*", "times": "2", "rev-vdW-DF2": [-0.49, 0.2, 11.7, 12.0, 12.3], "r²SCAN+rVV10": [-0.51, 0.33, 10.4, 10.9, 11.3], "optB88-vdW": [-0.42, 0.29, 10.8, 11.3, 11.6], "RPBE": [-0.53, 0.17, 12.0, 12.3, 12.5], "bonds_at_the_saddle": "Si–H 2.15 Å", "log10_prefactor": 13.8}, {"step": "SiH* → Si* + H*", "times": "2", "rev-vdW-DF2": [0.02, 0.42, 8.8, 9.5, 10.0], "r²SCAN+rVV10": [-0.03, 0.46, 8.4, 9.2, 9.7], "optB88-vdW": [-0.03, 0.39, 9.2, 9.8, 10.2], "RPBE": [0.08, 0.49, 8.1, 8.9, 9.5], "bonds_at_the_saddle": "Si–H 2.14 Å", "log10_prefactor": 13.2}, {"step": "2 H* → H2*", "times": "4", "values": "as above"}, {"step": "H2* → H2(g)", "times": "4", "values": "as above"}]}]}, "competing_reactions": {"fastest_steps_of_each_reactant_and_ligand": {"Ti(CH3CH(CH3)O)4*": [{"step": "Ti(CH3CH(CH3)O)4* → Ti(CH3CH(CH3)O)3* + CH3CH(CH3)O*", "values": "as above"}, {"step": "Ti(CH3CH(CH3)O)4* → Ti(CH3CH(CH3)O)4(g)", "rev-vdW-DF2": [1.84, 1.84, 2.6, 5.9, 8.1], "r²SCAN+rVV10": [2.12, 2.12, -0.4, 3.4, 6.0], "optB88-vdW": [2.02, 2.02, 0.7, 4.3, 6.7], "RPBE": [-0.65, 0.0, 13.0, 13.1, 13.1], "log10_prefactor": 22.1}, {"step": "Ti(CH3CH(CH3)O)4* → Ti(CH3CH(CH3)O)3(CH3C(CH3)O)* + H*", "rev-vdW-DF2": [-0.39, 1.23, 1.4, 3.4, 4.8], "r²SCAN+rVV10": [-0.42, 1.24, 1.3, 3.3, 4.8], "optB88-vdW": [-0.36, 1.29, 0.8, 2.9, 4.4], "RPBE": [-0.28, 1.53, -1.8, 0.8, 2.6], "bonds_at_the_saddle": "C–H 1.78 Å", "log10_prefactor": 14.2}], "SiH4*": [{"step": "SiH4* → SiH4(g)", "rev-vdW-DF2": [0.22, 0.22, 13.0, 13.1, 13.1], "r²SCAN+rVV10": [0.21, 0.21, 13.0, 13.1, 13.1], "optB88-vdW": [0.21, 0.21, 13.0, 13.1, 13.1], "RPBE": [-0.32, 0.0, 13.0, 13.1, 13.1], "log10_prefactor": 15.0}, {"step": "SiH4* → SiH3* + H*", "values": "as above"}], "CH3CH(CH3)O*": [{"step": "CH3CH(CH3)O* → CH3C(CH3)O* + H*", "values": "as above"}]}, "the_precursor_alone": {"about": "One dose and purge of the precursor on the clean face at 400 °C, in rev-vdW-DF2's simulation.", "gases_given_off_less_taken_up_per_nm2": {"H2(g)": 5.2, "CH3C(CH3)O(g)": 2.3, "Ti(CH3CH(CH3)O)4(g)": -0.87}, "left_on_each_nm2": {"Si*": 3.8, "C*": 3.4, "O*": 1.1}, "one_of_its_routes": "TiSi2(s) + Ti(CH3CH(CH3)O)4(g) → 2 TiSi(s) + 4 CH3C(CH3)O(g) + 2 H2(g)", "steps": [{"step": "Ti(CH3CH(CH3)O)4(g) → Ti(CH3CH(CH3)O)4*", "values": "as above"}, {"step": "Ti(CH3CH(CH3)O)4* → Ti(CH3CH(CH3)O)3* + CH3CH(CH3)O*", "values": "as above"}, {"step": "Ti(CH3CH(CH3)O)3* → Ti(CH3CH(CH3)O)2* + CH3CH(CH3)O*", "values": "as above"}, {"step": "Ti(CH3CH(CH3)O)2* → Ti(CH3CH(CH3)O)* + CH3CH(CH3)O*", "values": "as above"}, {"step": "Ti(CH3CH(CH3)O)* → Ti(CH3C(CH3)O)* + H*", "values": "as above"}, {"step": "Ti(CH3C(CH3)O)* → Ti* + CH3C(CH3)O*", "values": "as above"}, {"step": "CH3CH(CH3)O* → CH3C(CH3)O* + H*", "times": "3", "values": "as above"}, {"step": "CH3C(CH3)O* → CH3C(CH3)O(g)", "times": "4", "values": "as above"}, {"step": "2 H* → H2*", "times": "2", "values": "as above"}, {"step": "H2* → H2(g)", "times": "2", "values": "as above"}, {"step": "Ti* → Ti(s)", "values": "as above"}, {"step": "TiSi2(s) → TiSi(s) + Si*", "times": "2", "reaction_energy_eV": {"rev-vdW-DF2": 0.1, "r²SCAN+rVV10": 0.0, "optB88-vdW": -0.03, "RPBE": 0.07}}, {"step": "1/2 Ti(s) + Si* → 1/2 TiSi2(s)", "times": "2", "values": "as above"}]}, "by_thermodynamics": {"about": "Each reactant's most favourable overall reaction by itself or with the film, whatever its rate, among the calculated solids and this network's gases, by rev-vdW-DF2's free energy at 300 °C.", "Ti(CH3CH(CH3)O)4": {"reaction": "13/3 TiSi2(s) + Ti(CH3CH(CH3)O)4(g) → 2 SiO2(s) + 20/3 SiC(s) + 16/3 TiC(s) + 14 H2(g)", "electronic energy, and free energy at 200, 300 and 400 °C with each gas at 1 bar, in eV": {"rev-vdW-DF2": [-6.44, -15.76, -17.06, -18.38], "r²SCAN+rVV10": [-7.43, -16.75, -18.05, -19.36], "optB88-vdW": [-8.14, -17.47, -18.76, -20.08], "RPBE": [-1.7, -11.02, -12.32, -13.64]}, "agreement": "The functionals agree on the sign at 300 °C, where they differ by up to 6.44 eV, or 39% of its mean size."}, "SiH4": {"reaction": "SiH4(g) → Si(s) + 2 H2(g)", "electronic energy, and free energy at 200, 300 and 400 °C with each gas at 1 bar, in eV": {"rev-vdW-DF2": [-0.24, -0.74, -0.84, -0.94], "r²SCAN+rVV10": [-0.18, -0.69, -0.78, -0.88], "optB88-vdW": [-0.2, -0.7, -0.8, -0.9], "RPBE": [0.0, -0.51, -0.6, -0.7]}, "agreement": "The functionals agree on the sign at 300 °C, where they differ by up to 0.24 eV, or 32% of its mean size."}}, "decomposition_in_the_gas": {"method": "Single points in Gaussian bases in our DFT code, on PBE0-D3(BJ) structures, for the single steps that a search with the learned potential OrbMol-v2 found likeliest. Saddles have transition-state theory's rates, and bonds that break without one a ceiling, from rejoining at every collision. The rates are for 10 Pa of the vapour in 100 Pa of N2, and are forward ones alone, so less is lost where the products rejoin. Surfaces, chains and routes of several steps aren't counted, and can be far faster. Against 5 measured rates of silanes' and aluminium alkyls' eliminations at high pressure, the rates were off by a mean factor of 18.1 in ωB97M-V, 19.8 in PBE0-D3(BJ) and 86.0 in r²SCAN-D4. As free-energy barriers, in ωB97M-V, 8 differences between them of over 0.2 eV (0.68 on average) were 29% off, and 100% had the right sign. So ωB97M-V missed our pass mark (tenfold, with differences under 50% off and 85% right in sign). No transition metal's rate was checked, nor the slowing at low pressure. These rates aren't in the simulation.", "Ti(CH3CH(CH3)O)4": {"fastest_at_400_°C": "Ti(CH3CH(CH3)O)4 → TiH(CH3CH(CH3)O)3 + CH3C(CH3)O", "log10 of the calculated channels' forward rate per second at 200, 300 and 400 °C": {"ωB97M-V": [-7.2, -3.5, -0.9], "PBE0-D3(BJ)": [-8.4, -4.5, -1.8], "r²SCAN-D4": [-7.6, -3.8, -1.2], "ωB97M(2)": [-7.8, -4.0, -1.3]}}, "SiH4": {"fastest_at_400_°C": "SiH4 → SiH2 + H2", "doubts": ["This molecule is one of the check's. At 837 °C and high pressure, ωB97M-V's rate for single molecules is 7.4 times too slow."], "log10 of the calculated channels' forward rate per second at 200, 300 and 400 °C": {"ωB97M-V": [-13.9, -9.4, -6.3], "PBE0-D3(BJ)": [-14.8, -10.2, -6.9], "r²SCAN-D4": [-15.2, -10.5, -7.2], "ωB97M(2)": [-14.9, -10.2, -7.0], "CCSD(T)": [-14.4, -9.8, -6.7]}}}}, "simulated_growth": {"about": "Simulated every 25 °C. Growth is the metal's atoms a nm² in the last cycle, and counts from 0.15. It's unlimited, as in chemical vapour deposition, if it's over 30 or if a dose of the precursor by itself still deposits over a quarter as much after 200 to 1,900 s of it, on the shared steps, which lack any traps or routes that this cycle's add. That deposit may then still be changing, by tenfold or more. What one reactant deposits otherwise is named at about that share, and etching is a net loss of the metal. Such rates assume an endless supply of gas. Self-limited growth needn't be saturated, since the cycle may clear the residues that stop a reactant by itself. A window is where growth is self-limited, the metal's share of the deposit is within 9 at.% of the film's, the precursor doesn't go on depositing with its residues, and no foreign solid is named. One is named only if it's favoured at the end of every dose (in unlimited growth, of the precursor's), among the elements and the incomplete set of compounds, nearly all binary, that were calculated. The face also has to hold over one atom a nm² of each of its foreign elements, even if only in whole ligands, so a solid may be favoured within a window too. Of several, the one that gains most for each of its atoms is named, though another may be more stable. All four functionals put every checked deposition from a halide, a carbonyl or RuO4 too far uphill, by about half of its enthalpy's mean size, so a lack of growth, or etching, may be false even where they agree.", "doubt": "Any metal from the precursor by itself grows at this compound face's rates, though it would soon cover the face, so such growth may be false. The precursor's carbon has no sink in the model's main runs, so any that stays shuts the face, and limits the growth by assumption. A lack of deposition by the precursor alone, or a window's upper end, is therefore no sign that it's stable. In the other limit, if its carbon can also become graphite with no barrier, which may be too easy, the precursor alone first goes on depositing at 200 °C in rev-vdW-DF2. Only bare C atoms and chains become graphite, so any other fragments can jam the face, and delay that by over 100 K.", "rev-vdW-DF2": {"°C": [100, 150, 200, 250, 300, 350, 400], "Ti in a cycle": [0, 0, 0, 0, 0, 0, 0], "Si in a cycle": [0, 0, 0, 0, 0, 0, 0], "Ti from the precursor alone, with no sink for its carbon": [0, 0, 0.028, 0, 0, 0, 0], "the same if its residues can form solids": [0, 0, 0.0082, 0.029, 0.053, 0.22, 0.29], "Ti from the precursor alone, if its residues can form solids, and its carbon graphite, with no barrier": [0, 0, 0.17, 2.4, 12, 48, 100], "still_changing_in_the_last_cycle": "525 to 575 °C", "C left in broken ligands by its first dose": [0.44, 4.1, 3.8, 3.5, 3.4, 3.4, 3.4], "at_400_°C_where_the_cycles_give_no_growth": {"left_on_each_nm2": {"Si*": 15, "C*": 3.5, "O*": 1.1}, "most_limiting_step": "Ti(CH3CH(CH3)O)4* → Ti(CH3CH(CH3)O)3* + CH3CH(CH3)O*, in the dose and purge of Ti(CH3CH(CH3)O)4. Its barrier on the bare face is 0.31 eV. Made ten times faster both ways, it raises the growth a few cycles later from 0.0021 to 0.009, the most of 12 tried that pile up no residue. Over the last 20 of 200 more cycles the mean growth is 0.0053 with that haste, and 0.0021 without."}}, "r²SCAN+rVV10": {"°C": [100, 150, 200, 250, 300, 350, 400], "Ti in a cycle": [0, 0, 0, 0, 0, 0, 0], "Si in a cycle": [0, 0, 0, 0, 0, 0, 0], "Ti from the precursor alone, with no sink for its carbon": [0, 0, 0.008, 0, 0, 0, 0], "the same if its residues can form solids": [0, 0, 0.0086, 0.033, 0.13, 0.071, 0.74], "Ti from the precursor alone, if its residues can form solids, and its carbon graphite, with no barrier": [0, 0, 0.023, 0.39, 3.7, 11, 40], "still_changing_in_the_last_cycle": "200 and 625 to 650 °C", "C left in broken ligands by its first dose": [0.2, 0.68, 3.5, 3.5, 3.4, 3.4, 3.4], "at_400_°C_where_the_cycles_give_no_growth": {"left_on_each_nm2": {"Si*": 15, "C*": 3.5, "O*": 1.1}, "most_limiting_step": "Ti(CH3CH(CH3)O)4* → Ti(CH3CH(CH3)O)3* + CH3CH(CH3)O*, in the dose and purge of Ti(CH3CH(CH3)O)4. Its barrier on the bare face is 0.37 eV. Made ten times faster both ways, it raises the growth a few cycles later from 0.00031 to 0.0022, the most of 12 tried that pile up no residue. Over the last 20 of 200 more cycles the mean growth is 0.00058 with that haste, and 0.00018 without."}}, "optB88-vdW": {"°C": [100, 150, 200, 250, 300, 350, 400], "Ti in a cycle": [0, 0, 0, 0, 0, 0, 0], "Si in a cycle": [0, 0, 0, 0, 0, 0, 0], "Ti from the precursor alone, with no sink for its carbon": [0, 0, 0.0078, 0, 0, 0, 0], "the same if its residues can form solids": [0, 0, 0.026, 0.0088, 0.012, 0.045, 0.1], "Ti from the precursor alone, if its residues can form solids, and its carbon graphite, with no barrier": [0, 0, 0.071, 0.28, 4.6, 18, 42], "still_changing_in_the_last_cycle": "550 to 575 °C", "C left in broken ligands by its first dose": [0.047, 0.87, 3.8, 3.5, 3.4, 3.5, 3.5], "at_400_°C_where_the_cycles_give_no_growth": {"left_on_each_nm2": {"Si*": 15, "C*": 3.5, "O*": 1.1}, "most_limiting_step": "Ti(CH3CH(CH3)O)4* → Ti(CH3CH(CH3)O)3* + CH3CH(CH3)O*, in the dose and purge of Ti(CH3CH(CH3)O)4. Its barrier on the bare face is 0.31 eV. Made ten times faster both ways, it raises the growth a few cycles later from 0.0009 to 0.0051, the most of 12 tried that pile up no residue. Over the last 20 of 200 more cycles the mean growth is 0.0025 with that haste, and 0.0009 without."}}, "RPBE": {"°C": [100, 150, 200, 250, 300, 350, 400], "Ti in a cycle": [0, 0, 0, 0, 0, 0, 0], "Si in a cycle": [0, 0, 0, 0, 0.017, 0, 0], "Ti from the precursor alone, with no sink for its carbon": [0, 0, 0, 0, 0, 0, 0], "Ti from the precursor alone, if its residues can form solids, and its carbon graphite, with no barrier": [0, 0, 0, 0, 0, 0, 0], "still_changing_in_the_last_cycle": "325 °C", "C left in broken ligands by its first dose": [0, 0, 0, 0, 0, 0, 0], "at_400_°C_where_the_cycles_give_no_growth": {"left_on_each_nm2": {"Si*": 9.9}}}, "rev-vdW-DF2, if every adsorbate crowds every other": {"50 to 75 °C": "no growth of TiSi2, with solid SiO2 favoured", "100 °C": "no growth of TiSi2, with solid SiC favoured", "125 to 175 °C": "no growth of TiSi2, with solid C favoured", "200 °C": "no growth of TiSi2, with solid SiC favoured", "225 to 350 °C": "no growth of TiSi2", "375 to 475 °C": "no growth of TiSi2; the precursor by itself deposits more if its residues can form TiC", "500 to 650 °C": "no growth of TiSi2"}}, "one_simulated_cycle": {"about": "Cycle 100 of rev-vdW-DF2's simulation at 400 °C, on each nm². Only the largest amounts are given.", "doses": [{"dose": "Ti(CH3CH(CH3)O)4", "gases_given_off_less_taken_up": {"CH3C(CH3)O(g)": 0.0085}, "left_after_its_purge": {"Si*": 15, "C*": 3.5, "O*": 1.1}, "change_in_solids": {}}, {"dose": "SiH4", "gases_given_off_less_taken_up": {"H2(g)": 0.0086}, "left_after_its_purge": {"Si*": 15, "C*": 3.5, "O*": 1.1}, "change_in_solids": {}}]}, "simulated_window_up_to_400_°C": {"rev-vdW-DF2": "none", "r²SCAN+rVV10": "none", "optB88-vdW": "none", "RPBE": "none", "agreement": "No functional has one.", "rev-vdW-DF2, if every adsorbate crowds every other": "none"}}